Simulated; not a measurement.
{"formula": "Cs3PaTe8", "space_group": "I-42m", "property": "electric field gradients and quadrupole couplings", "method": {"name": "r²SCAN+rVV10", "program": "dft", "known_error": "In our tests on 74 crystals, 83 quadrupole couplings of various elements lay typically 10% from the measured ones, and within 25% four times in five, though small ones can be far off."}, "notes": ["The gradients are for atoms at rest. Vzz is the tensor's principal value of largest size. A coupling is the size of eQVzz/h, for the isotope's tabulated quadrupole moment Q (Stone, IAEA, INDC(NDS)-0833, 2021). A site's number counts its element's sites in the structure's order. The gradients are calculated with harder PAW data than usual, which can change the gradients at elements other than Pa by about a tenth.", "Spin–orbit coupling is left out, which can move the gradients at and beside Pa and Te. In our tests it moved some heavy elements' by next to nothing, and Bi's in Bi₂Se₃ by over half.", "The remaining notes are on the crystal's structure and ground state.", "Few compounds of Pa have been made, so a missing competing phase is likelier than usual.", "Without spin–orbit coupling, a narrow gap in r²SCAN+rVV10 of a compound of Sb, Te, Hg or Tl can be too wide as well as too narrow.", "With spin–orbit coupling a gap in r²SCAN+rVV10 is usually too narrow, so it needn't be nearer the real one than the gap without."], "values": {"sites": {"Cs1": {"Vzz_1e21_V_per_m2": 6.53, "asymmetry": 0.0, "isotope": "133Cs", "quadrupole_coupling_size_MHz": 0.542, "highest_NQR_line_MHz": 0.116}, "Cs2": {"Vzz_1e21_V_per_m2": 5.97, "asymmetry": 0.0, "isotope": "133Cs", "quadrupole_coupling_size_MHz": 0.495, "highest_NQR_line_MHz": 0.106}, "Pa": {"Vzz_1e21_V_per_m2": -14.2, "asymmetry": 0.0, "Vzz_axis": "along c"}, "Te1": {"Vzz_1e21_V_per_m2": 66.1, "asymmetry": 0.39}, "Te2": {"Vzz_1e21_V_per_m2": 84.8, "asymmetry": 0.2}}}, "structure": {"cell": {"a": 9.763, "c": 11.075}, "sites": [["Cs", "2a", 0, 0, 0], ["Cs", "4d", 0, 0.5, 0.25], ["Pa", "2b", 0, 0, 0.5], ["Te", "8i", 0.1377, 0.1377, 0.2852], ["Te", "8i", 0.2254, 0.2254, 0.5089]], "relaxed_in": "r²SCAN+rVV10", "starting_structure": "a calculated one from the Alexandria database"}, "ground_state": {"method": "r²SCAN+rVV10", "program": "dft", "energy_above_hull_meV_per_atom": 24, "magnetic_order": "none"}, "run_times": {"this_property": ["r²SCAN+rVV10 single point with electric field gradients (12 atoms, 72 k-points, 800 eV cutoff): 40 s on 16 vCPUs (AMD EPYC)."]}}